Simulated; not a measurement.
{"formula": "AgIn3Se5", "space_group": "P1", "property": "refractive index and optical absorption", "method": {"name": "r²SCAN+rVV10 by independent particles, moved to HSE06's gap, without excitons, local fields, phonons or spin–orbit coupling", "program": "dft", "known_error": "In our tests on 54 crystals with direct gaps over 1.2 eV, it missed the refractive index measured below the gap by 3% on average, while Abbe numbers were about a quarter too high, and absorption near the edge was often only half the measured."}, "notes": ["The onsets share the error of HSE06's gap. In our tests on 80 compounds of Cu or Ag, HSE06 missed the measured gap by 0.35 eV on average, and was usually too narrow.", "The remaining notes are on the crystal's structure and ground state.", "r²SCAN+rVV10 puts Cu's and Ag's filled d levels too high, so such a compound's gap is typically 0.6 to 1.1 eV too narrow, and can close."], "caution": "Some of these results are doubtful; see the notes after them.", "values": {"refractive_index_at_long_wavelengths": 2.7, "electronic_permittivity": 7.3, "refractive_index_at_589_nm": 2.98, "refractive_index_at_589_nm_by_polarisation": {"nearly perpendicular to the ac plane": 2.95, "at 26° from a": 2.96, "at 3° from c": 3.02}, "birefringence_at_long_wavelengths": 0.041, "birefringence_at_589_nm": 0.073, "abbe_number": null, "onset_of_direct_absorption_at_1_per_μm_eV": 1.45, "onset_above_band_gap_eV": 0.08, "onset_of_direct_absorption_at_10_per_μm_eV": 2.65, "direct_absorption_at_589_nm_per_μm": 5.9, "efficiency_of_an_ideal_solar_cell_0.5_μm_thick_by_direct_absorption_percent": 30.4}, "structure": {"cell": {"a": 5.833, "b": 7.163, "c": 7.208, "alpha": 80.8, "beta": 66.04, "gamma": 66.03}, "sites": [["Ag", "1a", 0, 0, 0], ["In", "1a", 0.3984, 0.7922, 0.3633], ["In", "1a", 0.5587, 0.1981, 0.5701], ["In", "1a", 0.7773, 0.5779, 0.789], ["Se", "1a", 0.1489, 0.3124, 0.9047], ["Se", "1a", 0.324, 0.6545, 0.0926], ["Se", "1a", 0.4916, 0.1216, 0.2652], ["Se", "1a", 0.7741, 0.4806, 0.4541], ["Se", "1a", 0.9285, 0.8963, 0.6819]], "relaxed_in": "r²SCAN+rVV10", "starting_structure": "a guess, made by putting other elements into another crystal's structure, and relaxing or resizing it with learned potentials"}, "ground_state": {"method": "r²SCAN+rVV10", "program": "dft", "energy_above_hull_meV_per_atom": 1, "magnetic_order": "none"}, "notes_on_the_results": {"notes": ["Every transition is moved up by 0.49 eV, which makes the least direct gap 1.37 eV, as in HSE06. That is also its band gap.", "The transition across r²SCAN+rVV10's least direct gap, at Γ, is allowed: its Kane energy 2|p|²/m is 2.37 eV, as a mean over polarisations. Another strong transition lies only 0.07 eV higher, and isn't counted.", "Some polarisation reaches 1 per μm at 1.39 eV, and at 1.66 eV all of them do, a spread of 0.28 eV. The first polarisation lies at 23° from b and the last at 22° from c, 88° apart.", "Up to 8 eV, the mean ε₂, smoothed, has a peak of 9.4 at 5.6 eV.", "Light of 589 nm lies above the direct gap, so the index there is the real part of a complex one, which we haven't tested and which can change fast with the wavelength. The mean index rises by 0.1052 from 656 to 486 nm, for an Abbe number of 18.8, which doesn't count, since the crystal absorbs at or near those wavelengths.", "Sunlight (AM1.5G) offers 34.1 mA/cm² above the band gap of 1.37 eV, of which a film 500 nm thick on a mirror, with no reflection at its front, absorbs 30.9. With only the radiative loss of a perfect absorber with that gap, a film's efficiency would be 30.4%.", "Spin–orbit coupling, which is left out, narrows the band gap by 0.05 eV, and may move the onsets by as much."]}, "run_times": {"this_property": ["HSE06 single point with band energies (9 atoms, 80 k-points, bands at 4 k-points): 44 s on 32 vCPUs (AMD EPYC).", "HSE06 single point (9 atoms, 80 k-points): 1.7 min on 32 vCPUs (AMD EPYC).", "r²SCAN+rVV10 single point with independent-particle optics, 2 runs (9 atoms, 150 k-points): 29 s (1 k-point for the optics, 15 empty bands) and 6.0 min (46 empty bands) on 16 vCPUs (AMD EPYC).", "Together these used 3.0 vCPU-hours."]}}